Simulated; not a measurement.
{"formula": "BaYbAsCl", "space_group": "R3m", "property": "magnetic ground state among collinear orders", "method": {"name": "r²SCAN+rVV10", "program": "dft", "known_error": "On compounds of Ce, Yb and the actinides in our tests, it told rightly whether a magnet has a net moment or is an antiferromagnet in 29 of 41, and gave moments to 30 of 43 that have no magnetic order. Its competing phases and elements may have used any of our builds. Put on one zero, their energies agreed within 0.13 meV per atom in nine of ten, but about one magnetic run in fifty ended in another state."}, "notes": ["The moments are spins alone, and a site's is that within a sphere whose radius is about 0.4 of its atom's shortest bond.", "The values with spin–orbit coupling rest on a further run, with no atom moved and the spins started along c. All the others leave it out.", "r²SCAN binds trivalent Yb too weakly, by about 0.6 eV for each Yb atom beyond its usual error, and divalent YbCl₂ by 0.4, in our tests against measurement."], "caution": "Some of these results are doubtful; see the notes after them.", "values": {"magnetic_order": "ferromagnetic", "kind_of_order_is_decided_in_this_method": false, "net_moment_μB_per_formula_unit": 0.06, "magnetisation_T": 0.006, "site_moments_μB": {"Yb": 0.07}, "spin_polarisation_at_fermi_level_percent": -77, "with_spin_orbit": {"net_spin_moment_μB_per_formula_unit": 0.09}, "without_it_on_the_same_k_points": {"net_spin_moment_μB_per_formula_unit": 0.05}, "list_of_orders": [{"order": "parallel spins", "energy_meV_per_magnetic_atom": 0}, {"order": "no moments", "energy_meV_per_magnetic_atom": 0.7}]}, "structure": {"cell": {"a": 4.404, "c": 21.15}, "sites": [["Ba", "3a", 0, 0, 0], ["Yb", "3a", 0, 0, 0.4873], ["As", "3a", 0, 0, 0.7566], ["Cl", "3a", 0, 0, 0.2358]], "relaxed_in": "r²SCAN+rVV10", "starting_structure": "a calculated one from the Open Quantum Materials Database"}, "ground_state": {"method": "r²SCAN+rVV10", "program": "dft", "energy_above_hull_meV_per_atom": 110}, "notes_on_the_results": {"notes": ["By their coarse meshes of k-points, the list's energies can be several meV off.", "The polarisation is averaged over about 0.1 eV, and is negative since it favours the minority spin.", "The magnetic order is undecided, since no order with opposed spins was tried. The values are for parallel spins. DFT often gives a metal weak moments that the real one lacks, so this one's may not be real.", "This is the lowest state found from two collinear starts. The list's distances and energies, per Yb, are from rougher runs with fewer k-points, on the structure relaxed from parallel spins. With the two compared states relaxed and with the full k-points, the best other state lies 0.2 meV per Yb higher.", "r²SCAN puts ytterbium's filled 4f states too high, which often closes a gap, and then makes its magnetic order and spin polarisation unreliable. In that functional the crystal's electrons nearly fill whole bands, so the real one may well be a semiconductor.", "Spin–orbit coupling takes the ground state's density of states at the Fermi level from 0.70 to 0.47 per eV per atom. So large a change may come from a sharp peak, and is then unreliable.", "Its moment on Yb probably comes from its 4f states lying too high, since divalent Yb has none."]}}